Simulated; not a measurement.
{"formula": "Cs2MoBr2F4", "space_group": "I4/mmm", "property": "effective masses", "method": {"name": "r²SCAN+U+rVV10 without spin–orbit coupling or phonons, as the bare bands' conductivity masses, averaged over each edge's carriers at 300 K", "program": "The DFT code and BoltzTraP2 26.3.1"}, "notes": ["A carrier's mass is the harmonic mean over directions.", "The distance to the next band is the least at one k-point, among the states within 0.1 eV of the edge.", "Spin–orbit coupling splits a degenerate valence top, and can make the holes' density-of-states mass lighter.", "The moments are held in their order, which a real crystal may have lost at 300 K. Another order, even of nearly the same energy, can halve or double a heavy mass.", "Values are capped at 50 mₑ. A heavier mass is only rough, and the interpolation's noise can make it far too light.", "These masses can depend strongly on the U, and with the same U two codes differed by a quarter in one of our tests. Real carriers in such a crystal may hop as small polarons, which are left out.", "The remaining notes are on the crystal's structure and ground state.", "r²SCAN+U+rVV10 can choose the wrong magnetic order, or give one to a crystal that really has none."], "caution": "Some of these results are doubtful; see the notes after them.", "values": {"electron_mass_mₑ": "over 50", "electron_masses_by_direction_mₑ": {"in the ab plane": "over 50", "along c": "over 50"}, "electron_density_of_states_mass_mₑ": 20, "effective_density_of_conduction_states_at_300_K_per_cm3": 2.2e+21, "distance_to_the_next_conduction_band_of_its_spin_eV": 1.04, "hole_mass_mₑ": 3.6, "hole_masses_by_direction_mₑ": {"in the ab plane": 4.3, "along c": 2.7}, "hole_density_of_states_mass_mₑ": 7.1, "effective_density_of_valence_states_at_300_K_per_cm3": 4.7e+20, "distance_to_the_next_valence_band_of_its_spin_eV": 0.0}, "structure": {"cell": {"a": 7.13, "c": 8.741}, "sites": [["Cs", "4d", 0, 0.5, 0.25], ["Mo", "2a", 0, 0, 0], ["Br", "4e", 0, 0, 0.296], ["F", "8h", 0.1925, 0.1925, 0]], "relaxed_in": "r²SCAN+U+rVV10 (U = 2.7 eV on Mo)", "starting_structure": "a calculated one from the Alexandria database"}, "ground_state": {"method": "r²SCAN+U+rVV10", "program": "dft", "energy_above_hull_meV_per_atom": 10, "magnetic_order": "antiferromagnetic"}, "notes_on_the_results": {"notes": ["Electrons: 110 mₑ in the ab plane and 1300 along c, with a harmonic mean of 160. Their density-of-states mass, with all bands and valleys, is 19.9 mₑ. At the edge's own wavevector, the next band of its spin lies 1.04 eV higher. Among the states within 0.1 eV of the edge, that vertical distance is no smaller.", "Two bands of one spin meet at the valence top, to within 5 meV.", "The magnetic cell is twice as large as the crystal's primitive cell. That folds the bands, so the next band can be the same one, brought from another wavevector.", "The remaining notes are on the crystal's structure and ground state.", "The gap in r²SCAN+U+rVV10 may be too narrow, but a U on Mo or W can also open a gap in a crystal that is really a metal."], "on_the_method": {"known_error": "We have no test on magnets or on bands as narrow as its electrons' and holes', whose masses depend strongly on the functional and the U, and whose real carriers often hop as small polarons."}}, "run_times": {"this_property": ["r²SCAN+U+rVV10 single point with band energies, 5 runs (18 atoms, 96 k-points, spin-polarised): from 21 s (bands at 70 k-points) to 82 s (bands at 96 k-points) on 16 vCPUs (Intel Xeon), summing to 4.4 min.", "BoltzTraP2, band interpolation and Boltzmann transport (18 atoms, 6 bands, 158 irreducible k-points): 4 s on 4 vCPUs (AMD EPYC).", "Together these used 71 vCPU-minutes."]}}